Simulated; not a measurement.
{"formula": "Cu2MgSiS4", "space_group": "Pmn2_1", "property": "relaxed structure and ground state", "method": {"name": "optB86b-vdW", "program": "VASP 6.6.1", "in_general": "The crystal is relaxed with density functional theory in VASP, a plane-wave PAW code, using optB86b-vdW, a nonlocal van der Waals functional, with spin. DFT starts from a learned potential's guess (PET-MAD or PET-OMat) where that lies near the starting structure, and from the starting structure too where the guess goes far. A few collinear magnetic orders are tried wherever a moment survives, and the relaxation keeps the starting symmetry unless such an order lowers it. All this is at 0 K, for perfectly ordered crystals, without zero-point energy, spin–orbit coupling or a Hubbard U. VASP gives the energies, forces and stresses, and our own optimiser moves the atoms and the cell, with the stress corrected for the finite cutoff."}, "values": {"volume_Å3_per_atom": 18.75, "density_g_per_cm3": 3.41, "formation_energy_eV_per_atom": -0.757, "band_gap_eV": 1.72, "least_direct_gap_eV": 1.72, "magnetic_order": "none"}, "structure": {"cell": {"a": 7.56, "b": 6.412, "c": 6.188}, "sites": [["Cu", "4b", 0.2477, 0.1781, 0], ["Mg", "2a", 0, 0.344, 0.488], ["Si", "2a", 0, 0.678, 0.9907], ["S", "2a", 0, 0.3575, 0.8864], ["S", "2a", 0, 0.6956, 0.3388], ["S", "4b", 0.2293, 0.8391, 0.8682]], "relaxed_in": "optB86b-vdW", "starting_structure": "a measured one from the Crystallography Open Database", "before_relaxation": {"space_group": "Pmn2_1", "cell": {"a": 7.563, "b": 6.448, "c": 6.179}, "sites": [["Cu", "4b", 0.2474, 0.1775, 0], ["Mg", "2a", 0, 0.3456, 0.4927], ["Si", "2a", 0, 0.6773, 0.9934], ["S", "2a", 0, 0.3632, 0.8857], ["S", "2a", 0, 0.6917, 0.3361], ["S", "4b", 0.2286, 0.8357, 0.8725]]}}, "measured": ["Measured at an unlisted temperature: a = 7.563 Å, b = 6.448 Å and c = 6.179 Å (Liu et al., Journal of Solid State Chemistry, 2013; COD 1562593). The relaxed volume is 0.5% smaller. In the measured cell, the relaxed fractional coordinates put every atom within 0.04 Å of its measured place."], "notes_on_the_results": {"notes": ["Relaxed Cu₂MgSiS₄: space group Pmn2_1, 16 atoms in the primitive cell, 18.75 Å³ per atom, 3.41 g/cm³", "Neighbours: Cu has 4 S at 2.29 to 2.33 Å [CuS₄ tetrahedron, angles 103 to 113°]. Mg has 4 S (1 at 2.44 and 3 at 2.47 Å) [MgS₄ tetrahedron]. Si has 4 S (1 at 2.15 and 3 at 2.16 Å) [SiS₄ tetrahedron]. S1 has 1 Si at 2.15 Å, 2 Cu at 2.31 Å and 1 Mg at 2.47 Å. S2 has 1 Si at 2.16 Å, 2 Cu at 2.30 Å and 1 Mg at 2.44 Å. S3 has 1 Si at 2.16 Å, 2 Cu at 2.29 and 2.33 Å and 1 Mg at 2.47 Å. The shortest Cu–Mg distance is 3.61 Å, Cu–Si 3.70 Å, Cu–Cu 3.75 Å and Mg–Si 3.75 Å.", "Formation energy: −0.757 eV per atom, from fcc Cu (space group Fm-3m), hcp Mg (space group P6_3/mmc), Si (space group Fd-3m) and orthorhombic S₈ (space group Fddd).", "Magnetism: no moments survive from a start with parallel spins.", "Band gap (optB86b-vdW): 1.72 eV, direct, at Γ."]}, "run_times": {"this_calculation": ["VASP, optB86b-vdW single point, 2 runs (16 atoms): 36 s (3×3×3 k-mesh, spin-polarised, light settings) and 2.6 min (72 k-points) on 32 vCPUs.", "The learned potential PET-OMat, finite-difference Hessian to precondition DFT's relaxation (16 atoms): 12 s on 4 vCPUs (AMD EPYC).", "VASP, optB86b-vdW relaxation (16 atoms, 3×3×3 k-mesh, 3 steps): 1.8 min on 32 vCPUs (AMD EPYC).", "VASP, optB86b-vdW single point with band energies (16 atoms, 36 k-points, bands at 76 k-points): 2.6 min on 32 vCPUs (AMD EPYC).", "Together these used 4.1 vCPU-hours."]}}